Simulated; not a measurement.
{"formula": "NiRhSi2", "space_group": "P4mm", "property": "relaxed structure and formation energy", "method": {"name": "r²SCAN", "program": "dft", "known_error": "On alloys and other crystals with few anions or none in our tests, it missed measured formation enthalpies by 0.05 eV per atom and volumes by 1.5% on average. Its competing phases and elements may have used any of our builds. Put on one zero, their energies agreed within 0.13 meV per atom in nine of ten, but about one magnetic run in fifty ended in another state."}, "notes": ["A learned potential took the relaxation's first steps, and DFT finished it. No distortion of lower symmetry was looked for, except any that an order of spins or orbitals brings, so the crystal may be unstable against one.", "The hull is built from a list of measured and predicted phases of these elements, in the same method. Most of those were relaxed by a learned potential and then loosely by DFT, which in a few left the potential's cell as it was.", "In our tests the cohesive energies of 22 transition metals missed by 0.4 eV per atom on average, and a compound carries its elements' errors in proportion.", "The states at the Fermi level are averaged over about 0.1 eV.", "A label such as Si1 counts that element's sites, in the structure's order.", "The formation energy is relative to ferromagnetic fcc Ni, fcc Rh and diamond Si.", "Our list of phases has no other structure of this formula, so none was compared."], "values": {"formation_energy_eV_per_atom": -0.567, "energy_above_hull_meV_per_atom": 94, "cohesive_energy_eV_per_atom": 5.42, "band_gap_eV": 0.0, "states_at_fermi_level_per_eV_per_atom": 0.3, "unenhanced_sommerfeld_coefficient_mJ_per_K2_per_mol_of_atoms": 0.7, "density_g_per_cm3": 7.3, "volume_Å3_per_atom": 12.39, "magnetic_order": "none", "dimensions_of_bonding": 3, "is_polar": true, "nearest_neighbours_Å": {"Ni–Si": 2.3, "Rh–Si": 2.43}, "neighbours": {"Ni": "6 Si (1 at 2.30, 4 at 2.38 and 1 at 2.62 Å) and 4 Rh at 2.81 Å", "Rh": "6 Si (4 at 2.43 and 2 at 2.46 Å) and 4 Ni at 2.81 Å", "Si1": "2 Ni at 2.30 and 2.62 Å, 4 Rh at 2.43 Å and 4 Si at 2.71 Å", "Si2": "4 Ni at 2.38 Å, 2 Rh at 2.46 Å and 4 Si at 2.71 Å"}, "shortest_distances_of_other_pairs_Å": {"Ni–Ni": 3.18, "Rh–Rh": 3.18}, "lowest_mixture_of_other_formulas": [{"formula": "NiSi", "space_group": "Pnma", "share_of_atoms": 0.5, "formation_energy_eV_per_atom": -0.475, "structure_is_from": "the Materials Project"}, {"formula": "RhSi", "space_group": "Pnma", "share_of_atoms": 0.5, "formation_energy_eV_per_atom": -0.846, "structure_is_from": "the Materials Project"}], "energy_above_that_mixture_meV_per_atom": 94}, "structure": {"cell": {"a": 3.176, "c": 4.914}, "sites": [["Ni", "1a", 0, 0, 0], ["Rh", "1b", 0.5, 0.5, 0.3424], ["Si", "1a", 0, 0, 0.5325], ["Si", "1b", 0.5, 0.5, 0.842]], "relaxed_in": "r²SCAN", "before_relaxation": {"source": "a calculated one from the Alexandria database", "space_group": "P4mm", "cell": {"a": 3.206, "c": 4.96}, "sites": [["Ni", "1a", 0, 0, 0], ["Rh", "1b", 0.5, 0.5, 0.3435], ["Si", "1a", 0, 0, 0.5319], ["Si", "1b", 0.5, 0.5, 0.8432]]}}, "notes_on_the_results": {"notes": ["No lower state came from starting with parallel spins."]}, "run_times": {"relaxation_and_ground_state": ["The learned potential PET-OMat, first guess at the structure, which DFT may not use (4 atoms): 7 s on 4 vCPUs (Intel Xeon).", "r²SCAN single point, 4 runs (4 atoms): from 7 s (640 k-points, light settings) to 11 s (640 k-points, spin-polarised, light settings) on 4 vCPUs (AMD EPYC), summing to 36 s.", "r²SCAN relaxation (4 atoms, 720 k-points, 5 steps): 11 s on 4 vCPUs (AMD EPYC).", "r²SCAN relaxation (4 atoms, 4,050 k-points, 5 steps): 11 s on 16 vCPUs (AMD EPYC).", "r²SCAN single point with band energies (4 atoms, 864 k-points, bands at 378 k-points): 15 s on 4 vCPUs (AMD EPYC).", "Together these used 7.5 vCPU-minutes."]}}